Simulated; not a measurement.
{"formula": "MnSiF6", "space_group": "R-3", "property": "altermagnetism and spin splitting", "method": {"name": "r²SCAN+U (U = 1.7 eV on Mn)", "program": "dft", "known_error": "Its classing of a given order agreed with a second analysis for all 137 antiferromagnets in our tests, so it is as sure as the calculated order and structure."}, "notes": ["These values belong to the calculated collinear order, which may well not be the real one, and another order would have others.", "The remaining notes are on the crystal's structure and ground state.", "In our tests on five chlorides and bromides, the gap in r²SCAN with a U was up to 1.5 eV too narrow. We have tested no fluoride, whose gap may be several eV too narrow.", "r²SCAN+U can choose the wrong magnetic order, or give one to a crystal that really has none."], "caution": "The crystal's structure or ground state is in some doubt; see the notes after the results.", "structure": {"cell": {"a": 4.994, "c": 13.263}, "sites": [["Mn", "3a", 0, 0, 0], ["Si", "3b", 0, 0, 0.5], ["F", "18f", 0.0429, 0.4062, 0.2404]], "relaxed_in": "r²SCAN+U (U = 1.7 eV on Mn)", "starting_structure": "a calculated one, made by putting other elements into a structure from the Materials Project or the Crystallography Open Database and relaxing it with the learned potential PET-OMat"}, "values": {"is_altermagnet": false, "largest_spin_moment_within_a_sphere_μB": 4.3}, "ground_state": {"method": "r²SCAN+U", "program": "dft", "energy_above_hull_meV_per_atom": 0, "magnetic_order": "antiferromagnetic", "kind_of_order_is_decided_in_this_method": false}, "notes_on_the_results": {"notes": ["In the calculated order, spins are parallel out to 4.99 Å, and opposed in all of the Mn–Mn pairs at 5.28 Å and in all at 7.27 Å. The real crystal's pattern can be another.", "It isn't an altermagnet, since a translation takes one spin's atoms to the other's, which makes the two spins' bands the same at every k-point. None of the orders that were searched is one.", "The remaining notes are on the crystal's structure and ground state.", "The magnetic order is undecided, since the lowest states are too close to rank with confidence.", "The gap depends on the order: in r²SCAN+U and on the same k-points, another state, with a net moment of 5.0 μB per formula unit, has a gap that is 0.37 eV narrower."]}}